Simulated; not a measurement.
{"formula": "Pd5CuAu6", "space_group": "Immm", "property": "Bader charges", "method": {"name": "r²SCAN, with Bader's analysis of the density", "program": "our DFT code", "known_error": "In our tests on over 100 crystals, our DFT code's and VASP's mean charges of an element differed by 0.01 e in the median, and by about 0.3 e at most, in perchlorates, where our DFT code's match a calculation with all the electrons."}, "notes": ["A Bader charge is not an oxidation state: in a salt it's usually smaller, and in an alloy it also counts how the atoms share the space.", "Our own script averages the atoms' charges, and gives any maximum of the density on a bond between two like atoms of a non-metal or metalloid to those atoms.", "Electrons between the atoms, as in an electride, count as an atom's unless the density has a maximum there.", "The values leave out spin–orbit coupling."], "values": {"mean_charges_e": {"Pd": 0.05, "Cu": 0.42, "Au": -0.11}, "mean_basin_volumes_Å3": {"Pd": 15.1, "Cu": 11.3, "Au": 17.4}}, "structure": {"cell": {"a": 4.05, "b": 7.763, "c": 12.154}, "sites": [["Pd", "2a", 0, 0, 0], ["Pd", "4i", 0, 0, 0.3353], ["Pd", "4j", 0.5, 0, 0.1664], ["Cu", "2d", 0.5, 0, 0.5], ["Au", "4h", 0, 0.2449, 0.5], ["Au", "8l", 0, 0.2526, 0.1653]], "relaxed_in": "r²SCAN", "starting_structure": "a calculated one from the Alexandria database"}, "ground_state": {"method": "r²SCAN", "program": "our DFT code", "energy_above_hull_meV_per_atom": 17, "magnetic_order": "none"}, "run_times": {"this_property": ["Our DFT code, r²SCAN single point with Bader charges (12 atoms, 540 k-points): 16 s on 16 vCPUs (AMD EPYC)."]}}